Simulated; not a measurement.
{"formula": "Cs2SrP2O7", "space_group": "C2/c", "property": "phonon spectrum", "method": {"name": "harmonic phonons by finite displacements in r²SCAN", "program": "Our DFT code for the forces and phonopy 4.13 for the interpolation, with our own scripts for the force constants and sums", "known_error": "In our tests of r²SCAN, 11 of 136 crystals with a measured structure had an imaginary mode, and in 7 crystals whose lowest mode was at 20i to 73i cm⁻¹, VASP's lay within 9 cm⁻¹ of it."}, "notes": ["The force constants are from frozen waves at 6 distinct wavevectors, on a superlattice that is at least 12 Å across.", "The LO–TO splitting is from Born charges and ε∞ found by perturbation theory in our DFT code with r²SCAN.", "The optical frequencies at Γ are without the shift of the longitudinal modes.", "The zone's boundary is listed only where a wave doubles the cell.", "The dispersion's lines are in the reciprocal axes of the conventional cell, and run from Γ up to the wave that doubles the primitive cell. A point with * is interpolated, which is least sure for the lowest branches, and can make a real mode imaginary. At ζ = 0 the longitudinal modes have their shift for that direction.", "A negative frequency is an imaginary one.", "Wavevectors q are in the reciprocal axes of the conventional cell.", "The remaining notes are on the crystal's structure and ground state.", "The gap in r²SCAN is typically 20 to 30% too narrow, by our tests."], "caution": "Some of these results are doubtful; see the notes after them.", "structure": {"cell": {"a": 10.58, "b": 6.079, "c": 13.522, "beta": 106.37}, "sites": [["Cs", "8f", 0.144, 0.2737, 0.6666], ["Sr", "4c", 0.25, 0.25, 0], ["P", "8f", 0.0351, 0.232, 0.3676], ["O", "4e", 0, 0.3278, 0.25], ["O", "8f", 0.0975, 0.2096, 0.1099], ["O", "8f", 0.1059, 0.0132, 0.3699], ["O", "8f", 0.1208, 0.4145, 0.4281]], "relaxed_in": "r²SCAN", "starting_structure": "a measured one from the Crystallography Open Database"}, "values": {"has_imaginary_modes": true, "most_imaginary_frequency_cm-1": -21, "most_imaginary_at": "q = (1, 0, 0)", "highest_frequency_cm-1": 1185, "optical_frequencies_at_gamma_cm-1": [22, 39, 40, 52, 54, 55, 57, 61, 64, 70, 77, 88, 96, 96, 104, 108, 112, 114, 117, 129, 143, 144, 152, 157, 162, 162, 169, 172, 174, 175, 186, 188, 196, 317, 324, 327, 330, 330, 335, 395, 405, 440, 447, 502, 509, 509, 512, 514, 547, 548, 552, 587, 588, 687, 688, 885, 956, 992, 995, 1019, 1022, 1092, 1093, 1094, 1096, 1108, 1113, 1116, 1120], "highest_longitudinal_frequency_at_gamma_cm-1": 1185, "frequencies_at_zone_boundary_cm-1": {"q = (1, 0, 0)": [-21, 40, 44, 48, 49, 61, 62, 69, 71, 73, 76, 78, 82, 90, 98, 99, 104, 109, 110, 123, 126, 130, 136, 140, 144, 148, 152, 161, 170, 172, 174, 178, 184, 185, 188, 193, 312, 312, 328, 329, 333, 344, 399, 402, 441, 447, 503, 510, 518, 518, 520, 527, 561, 565, 586, 587, 684, 686, 887, 890, 993, 993, 1017, 1018, 1095, 1102, 1109, 1109, 1112, 1116, 1151, 1172], "q = (0, 0, 1/2)": [21, 21, 28, 28, 41, 41, 48, 48, 55, 55, 66, 66, 82, 82, 83, 83, 98, 98, 110, 110, 116, 116, 139, 139, 147, 147, 163, 163, 164, 164, 178, 178, 183, 183, 202, 202, 323, 323, 328, 328, 331, 331, 400, 400, 443, 443, 507, 507, 512, 512, 548, 548, 555, 555, 588, 588, 688, 688, 956, 956, 994, 994, 1021, 1021, 1092, 1092, 1095, 1095, 1113, 1113, 1119, 1119], "q = (1, 0, 1/2)": [32, 32, 46, 46, 58, 58, 66, 66, 70, 70, 82, 82, 84, 84, 92, 92, 106, 106, 118, 118, 132, 132, 137, 137, 142, 142, 158, 158, 172, 172, 178, 178, 182, 182, 190, 190, 312, 312, 328, 328, 338, 338, 402, 402, 444, 444, 505, 505, 514, 514, 530, 530, 561, 561, 586, 586, 685, 685, 888, 888, 993, 993, 1018, 1018, 1101, 1101, 1104, 1104, 1115, 1115, 1163, 1163], "q = (1/2, 1/2, 1/2)": [33, 39, 45, 45, 53, 61, 61, 67, 68, 75, 77, 78, 85, 89, 94, 98, 101, 103, 111, 113, 122, 130, 131, 132, 140, 150, 159, 166, 170, 174, 175, 179, 179, 188, 189, 196, 310, 311, 325, 330, 336, 341, 398, 403, 446, 446, 507, 512, 514, 516, 522, 532, 550, 553, 591, 592, 688, 689, 887, 890, 993, 993, 1019, 1020, 1091, 1094, 1098, 1099, 1113, 1129, 1153, 1176], "q = (1/2, 1/2, 0)": [39, 41, 43, 46, 49, 60, 63, 66, 71, 72, 75, 82, 85, 91, 93, 95, 101, 107, 113, 117, 121, 122, 125, 131, 144, 157, 157, 161, 168, 175, 177, 179, 185, 186, 189, 191, 311, 313, 327, 329, 330, 341, 399, 402, 446, 448, 505, 511, 512, 516, 521, 539, 551, 552, 588, 594, 684, 693, 887, 890, 993, 993, 1019, 1019, 1092, 1094, 1099, 1100, 1115, 1122, 1165, 1168]}, "dispersion_cm-1": {"(ζ, 0, 0)": {"ζ = 0": [0, 0, 0, 22, 39, 40, 52, 54, 55, 57, 62, 64, 70, 77, 88, 96, 103, 104, 108, 112, 114, 117, 129, 143, 149, 152, 157, 161, 162, 169, 174, 175, 176, 188, 196, 236, 317, 325, 327, 330, 330, 335, 398, 405, 440, 447, 503, 509, 509, 514, 514, 549, 552, 557, 587, 588, 687, 688, 887, 956, 992, 995, 1019, 1023, 1092, 1093, 1094, 1105, 1113, 1116, 1120, 1170], "ζ = 1/2*": [20, 33, 45, 45, 49, 49, 58, 58, 64, 66, 68, 71, 74, 83, 90, 93, 105, 106, 110, 111, 114, 128, 138, 139, 143, 151, 157, 157, 166, 169, 177, 178, 182, 187, 189, 220, 314, 319, 326, 329, 334, 337, 400, 402, 440, 447, 503, 510, 513, 515, 518, 539, 558, 559, 587, 587, 684, 687, 887, 915, 992, 994, 1018, 1020, 1093, 1102, 1103, 1110, 1114, 1117, 1132, 1172], "ζ = 1": [-21, 40, 44, 48, 49, 61, 62, 69, 71, 73, 76, 78, 82, 90, 98, 99, 104, 109, 110, 123, 126, 130, 136, 140, 144, 148, 152, 161, 170, 172, 174, 178, 184, 185, 188, 193, 312, 312, 328, 329, 333, 344, 399, 402, 441, 447, 503, 510, 518, 518, 520, 527, 561, 565, 586, 587, 684, 686, 887, 890, 993, 993, 1017, 1018, 1095, 1102, 1109, 1109, 1112, 1116, 1151, 1172]}, "(0, ζ, 0)": {"ζ = 0": [0, 0, 0, 22, 39, 40, 52, 54, 55, 57, 61, 64, 70, 77, 88, 96, 97, 104, 112, 112, 114, 117, 129, 144, 144, 152, 157, 161, 162, 169, 172, 175, 186, 188, 195, 238, 317, 324, 327, 330, 330, 335, 395, 405, 446, 447, 502, 509, 509, 511, 514, 547, 549, 552, 587, 592, 687, 695, 885, 956, 992, 995, 1022, 1023, 1092, 1093, 1094, 1096, 1108, 1113, 1116, 1185], "ζ = 1/2*": [40, 41, 41, 46, 50, 59, 66, 68, 70, 76, 78, 81, 83, 83, 94, 102, 104, 108, 109, 112, 117, 130, 130, 134, 137, 151, 153, 167, 170, 171, 176, 180, 180, 186, 190, 199, 312, 313, 326, 330, 334, 337, 397, 403, 446, 448, 503, 513, 515, 515, 516, 534, 554, 554, 588, 594, 685, 694, 885, 892, 993, 993, 1019, 1020, 1094, 1096, 1097, 1100, 1115, 1126, 1152, 1173], "ζ = 1": [-21, 40, 44, 48, 49, 61, 62, 69, 71, 73, 76, 78, 82, 90, 98, 99, 104, 109, 110, 123, 126, 130, 136, 140, 144, 148, 152, 161, 170, 172, 174, 178, 184, 185, 188, 193, 312, 312, 328, 329, 333, 344, 399, 402, 441, 447, 503, 510, 518, 518, 520, 527, 561, 565, 586, 587, 684, 686, 887, 890, 993, 993, 1017, 1018, 1095, 1102, 1109, 1109, 1112, 1116, 1151, 1172]}, "(0, 0, ζ)": {"ζ = 0": [0, 0, 0, 22, 40, 40, 52, 54, 55, 57, 64, 70, 77, 78, 88, 96, 96, 104, 108, 112, 114, 117, 129, 143, 145, 152, 161, 161, 162, 169, 174, 175, 183, 188, 196, 209, 317, 324, 327, 330, 330, 335, 395, 405, 440, 447, 506, 509, 509, 514, 547, 549, 552, 559, 587, 588, 687, 688, 956, 956, 993, 995, 1019, 1023, 1092, 1093, 1094, 1096, 1113, 1116, 1116, 1120], "ζ = 1/4*": [8, 15, 26, 30, 34, 37, 50, 53, 55, 58, 63, 68, 78, 78, 86, 94, 96, 101, 107, 111, 114, 118, 133, 143, 144, 150, 162, 162, 162, 167, 175, 178, 182, 187, 197, 207, 319, 325, 327, 328, 330, 333, 397, 403, 441, 446, 507, 508, 510, 513, 547, 548, 553, 558, 587, 588, 687, 688, 956, 956, 993, 995, 1020, 1022, 1092, 1093, 1094, 1096, 1113, 1114, 1118, 1120], "ζ = 1/2": [21, 21, 28, 28, 41, 41, 48, 48, 55, 55, 66, 66, 82, 82, 83, 83, 98, 98, 110, 110, 116, 116, 139, 139, 147, 147, 163, 163, 164, 164, 178, 178, 183, 183, 202, 202, 323, 323, 328, 328, 331, 331, 400, 400, 443, 443, 507, 507, 512, 512, 548, 548, 555, 555, 588, 588, 688, 688, 956, 956, 994, 994, 1021, 1021, 1092, 1092, 1095, 1095, 1113, 1113, 1119, 1119]}}, "density_of_states": {"bin_width_cm-1": 100, "percent_of_modes": [23, 27, 1, 10, 4, 14, 3, 0, 2, 3, 6, 8], "percent_imaginary": "<0.1"}, "mean_frequency_cm-1": null, "zero_point_energy_meV_per_atom": null, "vibrational_entropy_J_per_K_mol_atoms": null, "isochoric_heat_capacity_J_per_K_mol_atoms": null}, "ground_state": {"method": "r²SCAN", "program": "our DFT code", "energy_above_hull_meV_per_atom": 0, "magnetic_order": "none"}, "notes_on_the_results": {"notes": ["There are imaginary modes at 1 of the 6 wavevectors that were calculated. The lowest calculated mode is 21i cm⁻¹ at the zone-boundary point q = (1, 0, 0). It has 55% of its kinetic energy on O, 28% on Cs and 14% on Sr. O moves furthest. So the crystal would probably distort at 0 K, unless zero-point motion prevents it. Heat can make such a structure stable, which harmonic phonons can't show.", "The sums over the modes don't count as values, since they need every mode to be real. With every imaginary mode taken as a real one of the same size, the sums over the zone give a mean frequency of 406 cm⁻¹, a zero-point energy of 75.4 meV per atom, and at 298 K an entropy of 25.2 and a heat capacity of 17.9 J/(K·mol of atoms). The lowest gap in the spectrum runs from 239 to 310 cm⁻¹."]}, "run_times": {"this_property": ["Our DFT code, r²SCAN single point (24 atoms, 32 k-points): 25 s on 4 vCPUs (AMD EPYC).", "Our DFT code, r²SCAN single point, 172 runs: from 9 s (24 atoms, 32 k-points) to 31 s (48 atoms, 16 k-points) on 16 vCPUs (AMD EPYC), summing to 49 min.", "Our DFT code, r²SCAN DFPT permittivity and Born charges with their ground state (24 atoms, 30 k-points, further k-points of its own for the field's response): 21 s on 16 vCPUs (AMD EPYC).", "phonopy, phonon spectrum and thermal properties from given force constants (24 atoms): 10 s on 4 vCPUs (AMD EPYC).", "phonopy, phonon density of states from given force constants (24 atoms): 4 s on 4 vCPUs (AMD EPYC).", "phonopy, phonon dispersion from given force constants (24 atoms): 2 s on 4 vCPUs (AMD EPYC).", "Together these used 13 vCPU-hours."]}}